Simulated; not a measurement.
{"material": "amorphous Zr₀.₇Al₀.₃O₁.₁₃N₀.₄₈ on 4H-SiC", "family": "amorphous insulators on GaN and silicon carbide", "design": {"channel": "4H-SiC", "host": "Zr", "guest": "Al", "share": 0.3, "nitrogen": 0.3}, "what": "one periodic stack of amorphous Zr₀.₇Al₀.₃O₁.₁₃N₀.₄₈ and 4H-SiC(0001), with two interfaces", "formula": "Al12Zr28C120H24N22O53Si120", "method": "Quenched from the melt with the learned potential PET-MAD, and partly relaxed in r²SCAN with the channel's inner planes held. The barriers use this stack's line-up, HSE06 edges for the channel, and dielectric-dependent PBE0 edges for the vibrating glass. The channel is two mirrored halves, whose backs are capped with hydrogen and face each other across a gap.", "check_against_measurements": {"summary": "Barriers for holes were compared with 18 photoemission values from three groups, mostly of simple oxides on GaN. A change of insulator within one group's values was 0.63 eV off, against 1.03 eV for predicting no change, but among the metal oxides alone it was hardly better than predicting no change. Barriers for electrons failed the same check (1.6 eV off, no better than no change), and oxynitrides, the interface's own dipole and the other properties are unchecked.", "properties": {"barrier for holes": {"bar": "missed, with an error in a change of 0.63 eV, where 0.5 was allowed and predicting no change gives 1.03", "least_change_taken_as_resolved": "0.65 eV"}}, "failed": {"barrier for electrons": "an error in a change of 1.63 eV, against a bar of 0.50 and 1.60 for predicting no change"}}, "known_limit": "Against 12 measured cases on GaN and SiC, ten of this method's conduction edges were within about 0.8 eV, as often high as low. MgO's was about 3 eV too low, and that of an oxide of Al and Ti 1.5 eV too high. So a change in the barrier for electrons between insulators was no better than predicting none.", "caveats": ["By our own rule, a cell is partly crystallised if its cations' strongest Bragg peak is over half a perfect crystal's. Glassy ones have 0.15 to 0.4 of it, and some lie between.", "The hybrid's gaps of these glasses can miss those of real films by about 2 eV either way. Silica's is 9.9 eV against a measured 8.9 (Afanas'ev and Stesmans, 2000), and MgO's barriers on GaN are 2.3 eV for holes and 0.1 for electrons, against a measured 1.2 and 2.8 (Supardan and colleagues, 2019)."], "quench_ps": 13.8, "partly_crystallised": false, "strongest_bragg_peak_of_the_cations": 0.408, "barriers_ev": {"electrons": -0.198, "holes": 1.26}, "r2scan_gap_at_one_k_point_ev": 1.948, "largest_force_left_ev_angstrom": 0.111, "structure_from_learned_potential": {"lattice_angstrom": [[9.228, 5.328, 0.0], [-9.228, 5.328, 0.0], [0.0, 0.0, 44.11]], "sites_fractional": [["Si", 0.9932, 0.4941, 0.619], ["Si", 0.1613, 0.8288, 0.6199], ["Si", 0.9968, 0.0004, 0.6219], ["Si", 0.1665, 0.335, 0.6195], ["Si", 0.3307, 0.6629, 0.6195], ["Si", 0.328, 0.1623, 0.6224], ["Si", 0.4982, 0.4961, 0.6243], ["Si", 0.6646, 0.8321, 0.6227], ["Si", 0.4976, 0.9979, 0.6219], ["Si", 0.6608, 0.3308, 0.6218], ["Si", 0.8282, 0.6647, 0.6208], ["Si", 0.8285, 0.1631, 0.6219], ["C", 0.1626, 0.6629, 0.6062], ["C", 0.3305, 0.9961, 0.6077], ["C", 0.1634, 0.1647, 0.6072], ["C", 0.3344, 0.4988, 0.6068], ["C", 0.4994, 0.8331, 0.6076], ["C", 0.4948, 0.3294, 0.6075], ["C", 0.6621, 0.6651, 0.608], ["C", 0.8301, 0.9974, 0.6076], ["C", 0.6627, 0.1642, 0.6077], ["C", 0.8278, 0.4976, 0.6062], ["C", 0.9968, 0.8335, 0.6073], ["C", 0.9962, 0.3292, 0.6064], ["Si", 0.1659, 0.666, 0.5637], ["Si", 0.3334, 0.9998, 0.5644], ["Si", 0.1662, 0.1662, 0.5643], ["Si", 0.3342, 0.4996, 0.5642], ["Si", 0.5006, 0.8338, 0.5644], ["Si", 0.499, 0.3329, 0.5648], ["Si", 0.6653, 0.6661, 0.5648], ["Si", 0.8328, 0.9994, 0.5645], ["Si", 0.6657, 0.1662, 0.5645], ["Si", 0.8317, 0.4994, 0.5639], ["Si", 0.9993, 0.8337, 0.5642], ["Si", 0.9991, 0.3323, 0.5639], ["C", 0.1667, 0.5, 0.55], ["C", 0.3333, 0.8333, 0.55], ["C", 0.1667, 1.0, 0.55], ["C", 0.3333, 0.3333, 0.55], ["C", 0.5, 0.6667, 0.55], ["C", 0.5, 0.1667, 0.55], ["C", 0.6667, 0.5, 0.55], ["C", 0.8333, 0.8333, 0.55], ["C", 0.6667, 1.0, 0.55], ["C", 0.8333, 0.3333, 0.55], ["C", 0.0, 0.6667, 0.55], ["C", 0.0, 0.1667, 0.55], ["Si", 0.1667, 0.5, 0.5071], ["Si", 0.3333, 0.8333, 0.5071], ["Si", 0.1667, 1.0, 0.5071], ["Si", 0.3333, 0.3333, 0.5071], ["Si", 0.5, 0.6667, 0.5071], ["Si", 0.5, 0.1667, 0.5071], ["Si", 0.6667, 0.5, 0.5071], ["Si", 0.8333, 0.8333, 0.5071], ["Si", 0.6667, 1.0, 0.5071], ["Si", 0.8333, 0.3333, 0.5071], ["Si", 0.0, 0.6667, 0.5071], ["Si", 0.0, 0.1667, 0.5071], ["C", 0.1667, 0.6667, 0.4928], ["C", 0.3333, 0.0, 0.4928], ["C", 0.1667, 0.1667, 0.4928], ["C", 0.3333, 0.5, 0.4928], ["C", 0.5, 0.8333, 0.4928], ["C", 0.5, 0.3333, 0.4928], ["C", 0.6667, 0.6667, 0.4928], ["C", 0.8333, 0.0, 0.4928], ["C", 0.6667, 0.1667, 0.4928], ["C", 0.8333, 0.5, 0.4928], ["C", 0.0, 0.8333, 0.4928], ["C", 0.0, 0.3333, 0.4928], ["Si", 0.1667, 0.6667, 0.45], ["Si", 0.3333, 0.0, 0.45], ["Si", 0.1667, 0.1667, 0.45], ["Si", 0.3333, 0.5, 0.45], ["Si", 0.5, 0.8333, 0.45], ["Si", 0.5, 0.3333, 0.45], ["Si", 0.6667, 0.6667, 0.45], ["Si", 0.8333, 0.0, 0.45], ["Si", 0.6667, 0.1667, 0.45], ["Si", 0.8333, 0.5, 0.45], ["Si", 0.0, 0.8333, 0.45], ["Si", 0.0, 0.3333, 0.45], ["C", 1.0, 0.5, 0.4359], ["C", 0.1667, 0.8333, 0.4359], ["C", 0.0, 0.0, 0.4359], ["C", 0.1667, 0.3333, 0.4359], ["C", 0.3333, 0.6667, 0.4359], ["C", 0.3333, 0.1667, 0.4359], ["C", 0.5, 0.5, 0.4359], ["C", 0.6667, 0.8333, 0.4359], ["C", 0.5, 1.0, 0.4359], ["C", 0.6667, 0.3333, 0.4359], ["C", 0.8333, 0.6667, 0.4359], ["C", 0.8333, 0.1667, 0.4359], ["Si", 1.0, 0.5, 0.3929], ["Si", 0.1667, 0.8333, 0.3929], ["Si", 0.0, 0.0, 0.3929], ["Si", 0.1667, 0.3333, 0.3929], ["Si", 0.3333, 0.6667, 0.3929], ["Si", 0.3333, 0.1667, 0.3929], ["Si", 0.5, 0.5, 0.3929], ["Si", 0.6667, 0.8333, 0.3929], ["Si", 0.5, 1.0, 0.3929], ["Si", 0.6667, 0.3333, 0.3929], ["Si", 0.8333, 0.6667, 0.3929], ["Si", 0.8333, 0.1667, 0.3929], ["C", 0.1667, 0.6667, 0.3786], ["C", 0.3333, 0.0, 0.3786], ["C", 0.1667, 0.1667, 0.3786], ["C", 0.3333, 0.5, 0.3786], ["C", 0.5, 0.8333, 0.3786], ["C", 0.5, 0.3333, 0.3786], ["C", 0.6667, 0.6667, 0.3786], ["C", 0.8333, 0.0, 0.3786], ["C", 0.6667, 0.1667, 0.3786], ["C", 0.8333, 0.5, 0.3786], ["C", 0.0, 0.8333, 0.3786], ["C", 0.0, 0.3333, 0.3786], ["H", 0.1667, 0.6667, 0.3544], ["H", 0.3333, 0.0, 0.3544], ["H", 0.1667, 0.1667, 0.3544], ["H", 0.3333, 0.5, 0.3544], ["H", 0.5, 0.8333, 0.3544], ["H", 0.5, 0.3333, 0.3544], ["H", 0.6667, 0.6667, 0.3544], ["H", 0.8333, 0.0, 0.3544], ["H", 0.6667, 0.1667, 0.3544], ["H", 0.8333, 0.5, 0.3544], ["H", 0.0, 0.8333, 0.3544], ["H", 0.0, 0.3333, 0.3544], ["Si", 0.0027, 0.5062, 0.9989], ["Si", 0.1677, 0.8362, 0.9996], ["Si", 0.006, 0.0037, 0.0002], ["Si", 0.1721, 0.3436, 0.0014], ["Si", 0.34, 0.6723, 0.9991], ["Si", 0.3387, 0.1719, 0.9993], ["Si", 0.5044, 0.5053, 0.9991], ["Si", 0.6661, 0.8371, 0.999], ["Si", 0.5039, 0.0077, 0.0001], ["Si", 0.6709, 0.3397, 0.0002], ["Si", 0.8355, 0.6725, 0.0006], ["Si", 0.8371, 0.1711, 0.0009], ["C", 0.1708, 0.6703, 0.013], ["C", 0.3349, 0.0034, 0.0137], ["C", 0.1711, 0.1729, 0.0137], ["C", 0.3387, 0.5066, 0.0145], ["C", 0.5022, 0.8392, 0.014], ["C", 0.5028, 0.3379, 0.0139], ["C", 0.6685, 0.6723, 0.014], ["C", 0.8362, 0.0022, 0.0133], ["C", 0.671, 0.172, 0.0145], ["C", 0.8375, 0.5054, 0.0141], ["C", 0.0035, 0.8378, 0.0147], ["C", 0.0019, 0.3391, 0.0142], ["Si", 0.1675, 0.6672, 0.0566], ["Si", 0.3335, 0.0004, 0.0568], ["Si", 0.1677, 0.1677, 0.0569], ["Si", 0.3346, 0.5013, 0.0571], ["Si", 0.5001, 0.8341, 0.0569], ["Si", 0.5002, 0.3341, 0.0568], ["Si", 0.6667, 0.6677, 0.0568], ["Si", 0.8335, 0.9997, 0.0568], ["Si", 0.6673, 0.1675, 0.0572], ["Si", 0.8342, 0.5008, 0.057], ["Si", 0.0006, 0.8342, 0.0572], ["Si", 0.0, 0.3346, 0.0572], ["C", 0.1667, 0.5, 0.0712], ["C", 0.3333, 0.8333, 0.0712], ["C", 0.1667, 1.0, 0.0712], ["C", 0.3333, 0.3333, 0.0712], ["C", 0.5, 0.6667, 0.0712], ["C", 0.5, 0.1667, 0.0712], ["C", 0.6667, 0.5, 0.0712], ["C", 0.8333, 0.8333, 0.0712], ["C", 0.6667, 1.0, 0.0712], ["C", 0.8333, 0.3333, 0.0712], ["C", 0.0, 0.6667, 0.0712], ["C", 0.0, 0.1667, 0.0712], ["Si", 0.1667, 0.5, 0.1142], ["Si", 0.3333, 0.8333, 0.1142], ["Si", 0.1667, 1.0, 0.1142], ["Si", 0.3333, 0.3333, 0.1142], ["Si", 0.5, 0.6667, 0.1142], ["Si", 0.5, 0.1667, 0.1142], ["Si", 0.6667, 0.5, 0.1142], ["Si", 0.8333, 0.8333, 0.1142], ["Si", 0.6667, 1.0, 0.1142], ["Si", 0.8333, 0.3333, 0.1142], ["Si", 0.0, 0.6667, 0.1142], ["Si", 0.0, 0.1667, 0.1142], ["C", 0.1667, 0.6667, 0.1285], ["C", 0.3333, 0.0, 0.1285], ["C", 0.1667, 0.1667, 0.1285], ["C", 0.3333, 0.5, 0.1285], ["C", 0.5, 0.8333, 0.1285], ["C", 0.5, 0.3333, 0.1285], ["C", 0.6667, 0.6667, 0.1285], ["C", 0.8333, 0.0, 0.1285], ["C", 0.6667, 0.1667, 0.1285], ["C", 0.8333, 0.5, 0.1285], ["C", 0.0, 0.8333, 0.1285], ["C", 0.0, 0.3333, 0.1285], ["Si", 0.1667, 0.6667, 0.1713], ["Si", 0.3333, 0.0, 0.1713], ["Si", 0.1667, 0.1667, 0.1713], ["Si", 0.3333, 0.5, 0.1713], ["Si", 0.5, 0.8333, 0.1713], ["Si", 0.5, 0.3333, 0.1713], ["Si", 0.6667, 0.6667, 0.1713], ["Si", 0.8333, 0.0, 0.1713], ["Si", 0.6667, 0.1667, 0.1713], ["Si", 0.8333, 0.5, 0.1713], ["Si", 0.0, 0.8333, 0.1713], ["Si", 0.0, 0.3333, 0.1713], ["C", 1.0, 0.5, 0.1854], ["C", 0.1667, 0.8333, 0.1854], ["C", 0.0, 0.0, 0.1854], ["C", 0.1667, 0.3333, 0.1854], ["C", 0.3333, 0.6667, 0.1854], ["C", 0.3333, 0.1667, 0.1854], ["C", 0.5, 0.5, 0.1854], ["C", 0.6667, 0.8333, 0.1854], ["C", 0.5, 1.0, 0.1854], ["C", 0.6667, 0.3333, 0.1854], ["C", 0.8333, 0.6667, 0.1854], ["C", 0.8333, 0.1667, 0.1854], ["Si", 1.0, 0.5, 0.2283], ["Si", 0.1667, 0.8333, 0.2283], ["Si", 0.0, 0.0, 0.2283], ["Si", 0.1667, 0.3333, 0.2283], ["Si", 0.3333, 0.6667, 0.2283], ["Si", 0.3333, 0.1667, 0.2283], ["Si", 0.5, 0.5, 0.2283], ["Si", 0.6667, 0.8333, 0.2283], ["Si", 0.5, 1.0, 0.2283], ["Si", 0.6667, 0.3333, 0.2283], ["Si", 0.8333, 0.6667, 0.2283], ["Si", 0.8333, 0.1667, 0.2283], ["C", 0.1667, 0.6667, 0.2426], ["C", 0.3333, 0.0, 0.2426], ["C", 0.1667, 0.1667, 0.2426], ["C", 0.3333, 0.5, 0.2426], ["C", 0.5, 0.8333, 0.2426], ["C", 0.5, 0.3333, 0.2426], ["C", 0.6667, 0.6667, 0.2426], ["C", 0.8333, 0.0, 0.2426], ["C", 0.6667, 0.1667, 0.2426], ["C", 0.8333, 0.5, 0.2426], ["C", 0.0, 0.8333, 0.2426], ["C", 0.0, 0.3333, 0.2426], ["H", 0.1667, 0.6667, 0.2669], ["H", 0.3333, 0.0, 0.2669], ["H", 0.1667, 0.1667, 0.2669], ["H", 0.3333, 0.5, 0.2669], ["H", 0.5, 0.8333, 0.2669], ["H", 0.5, 0.3333, 0.2669], ["H", 0.6667, 0.6667, 0.2669], ["H", 0.8333, 0.0, 0.2669], ["H", 0.6667, 0.1667, 0.2669], ["H", 0.8333, 0.5, 0.2669], ["H", 0.0, 0.8333, 0.2669], ["H", 0.0, 0.3333, 0.2669], ["O", 0.8171, 0.0043, 0.8487], ["Zr", 0.9366, 0.1083, 0.754], ["Zr", 0.3128, 0.7911, 0.6863], ["O", 0.7135, 0.7058, 0.8486], ["Zr", 0.0979, 0.7649, 0.8655], ["O", 0.5329, 0.8901, 0.9024], ["O", 0.3451, 0.166, 0.9618], ["O", 0.9604, 0.3099, 0.7054], ["O", 0.9873, 0.8229, 0.7076], ["O", 0.5967, 0.7073, 0.7949], ["N", 0.6577, 0.1888, 0.9037], ["O", 0.8378, 0.496, 0.7011], ["O", 0.6103, 0.4657, 0.8176], ["N", 0.1153, 0.6552, 0.9028], ["N", 0.3151, 0.1427, 0.6609], ["Zr", 0.6527, 0.5353, 0.7697], ["O", 0.1475, 0.811, 0.6577], ["N", 0.1083, 0.2112, 0.8514], ["Zr", 0.9342, 0.6337, 0.9297], ["O", 0.9149, 0.4473, 0.7579], ["N", 0.473, 0.8367, 0.7193], ["N", 0.9183, 0.9948, 0.7922], ["N", 0.6715, 0.1869, 0.7139], ["Zr", 0.6619, 0.0252, 0.9334], ["Zr", 0.0849, 0.9217, 0.7874], ["N", 0.7619, 0.1209, 0.7732], ["N", 0.1203, 0.6588, 0.7081], ["Zr", 0.7921, 0.7921, 0.6923], ["Al", 0.8227, 0.3273, 0.6824], ["Al", 0.6737, 0.4986, 0.6804], ["O", 0.1869, 0.7276, 0.8207], ["O", 0.8425, 0.3134, 0.85], ["Al", 0.9901, 0.6445, 0.6757], ["O", 0.8998, 0.5878, 0.8454], ["O", 0.442, 0.4765, 0.7676], ["Zr", 0.5285, 0.2536, 0.9295], ["O", 0.1565, 0.8355, 0.9623], ["Al", 0.7422, 0.2643, 0.7534], ["O", 0.476, 0.3488, 0.8957], ["Zr", 0.1552, 0.0291, 0.6941], ["O", 0.3525, 0.6685, 0.9615], ["Al", 0.8524, 0.7018, 0.8249], ["O", 0.1224, 0.4276, 0.8153], ["O", 0.0254, 0.0159, 0.9625], ["Zr", 0.1274, 0.4778, 0.7269], ["Zr", 0.2954, 0.3592, 0.8885], ["O", 0.541, 0.9524, 0.8355], ["Zr", 0.4875, 0.1819, 0.6899], ["O", 0.7728, 0.4894, 0.9048], ["Zr", 0.689, 0.9535, 0.804], ["O", 0.8425, 0.6773, 0.9641], ["O", 0.6725, 0.8439, 0.6609], ["Zr", 0.0771, 0.5539, 0.7949], ["O", 0.3196, 0.9841, 0.7118], ["O", 0.3292, 0.6665, 0.6561], ["O", 0.1647, 0.3574, 0.9642], ["O", 0.1016, 0.3124, 0.7603], ["Al", 0.5179, 0.6577, 0.9395], ["O", 0.2869, 0.2504, 0.7989], ["O", 0.3652, 0.048, 0.9104], ["O", 0.5204, 0.0269, 0.963], ["Zr", 0.2761, 0.292, 0.7466], ["Zr", 0.7218, 0.39, 0.865], ["O", 0.1691, 0.3406, 0.657], ["Al", 0.0095, 0.2066, 0.679], ["O", 0.0124, 0.5196, 0.9609], ["N", 0.1488, 0.209, 0.7052], ["O", 0.5366, 0.2106, 0.8456], ["O", 0.8562, 0.0493, 0.9075], ["Zr", 0.4941, 0.0225, 0.8771], ["N", 0.3368, 0.0106, 0.7909], ["Zr", 0.4441, 0.666, 0.7524], ["O", 0.6158, 0.3168, 0.77], ["Zr", 0.6613, 0.0069, 0.6945], ["O", 0.6622, 0.7168, 0.9121], ["N", 0.6604, 0.3282, 0.661], ["N", 0.8298, 0.6638, 0.6598], ["N", 0.0779, 0.3478, 0.9045], ["Zr", 0.1813, 0.545, 0.9292], ["Al", 0.3643, 0.8891, 0.8185], ["Zr", 0.1771, 0.9862, 0.9312], ["O", 0.3779, 0.4743, 0.8441], ["O", 0.9796, 0.4898, 0.6562], ["Al", 0.5514, 0.5899, 0.8287], ["O", 0.3667, 0.5466, 0.9121], ["Al", 0.9855, 0.0354, 0.8325], ["O", 0.4722, 0.8582, 0.7831], ["Zr", 0.9349, 0.6471, 0.7372], ["O", 0.5082, 0.5162, 0.9624], ["N", 0.2447, 0.6279, 0.764], ["Zr", 0.9313, 0.2174, 0.8719], ["Zr", 0.3355, 0.8791, 0.753], ["O", 0.2999, 0.9275, 0.8552], ["O", 0.434, 0.3052, 0.715], ["N", 0.5019, 0.4872, 0.663], ["Zr", 0.4627, 0.2241, 0.8054], ["O", 0.4949, 0.9918, 0.661], ["N", 0.8297, 0.1655, 0.6607], ["Zr", 0.028, 0.1894, 0.938], ["O", 0.8217, 0.9804, 0.7152], ["O", 0.9947, 0.0103, 0.6603], ["Al", 0.3293, 0.3838, 0.6848], ["O", 0.6701, 0.3429, 0.9635], ["O", 0.12, 0.7867, 0.7607], ["Al", 0.2221, 0.3436, 0.8227], ["O", 0.1342, 0.0606, 0.7509], ["N", 0.8681, 0.6849, 0.7828], ["O", 0.183, 0.17, 0.914], ["N", 0.3229, 0.5002, 0.7175], ["O", 0.6454, 0.8364, 0.9615], ["N", 0.9957, 0.8335, 0.9027], ["Zr", 0.8116, 0.8435, 0.8871], ["N", 0.0164, 0.8811, 0.8349], ["O", 0.8446, 0.1636, 0.9632], ["N", 0.7056, 0.6222, 0.7233]]}, "structure_after_r2scan": {"lattice_angstrom": [[9.228, 5.328, 0.0], [-9.228, 5.328, 0.0], [0.0, 0.0, 44.11]], "sites_fractional": [["Si", 0.9941, 0.4935, 0.6192], ["Si", 0.1621, 0.8274, 0.6202], ["Si", 0.9976, 0.9996, 0.6219], ["Si", 0.1657, 0.3344, 0.6189], ["Si", 0.3307, 0.661, 0.6196], ["Si", 0.3294, 0.1601, 0.6228], ["Si", 0.4978, 0.4939, 0.6243], ["Si", 0.6653, 0.8305, 0.6226], ["Si", 0.498, 0.9959, 0.6219], ["Si", 0.6618, 0.3295, 0.622], ["Si", 0.8289, 0.6634, 0.6211], ["Si", 0.8291, 0.162, 0.622], ["C", 0.1631, 0.6619, 0.6063], ["C", 0.331, 0.9943, 0.6077], ["C", 0.1646, 0.1644, 0.6075], ["C", 0.3345, 0.4975, 0.6067], ["C", 0.4995, 0.8312, 0.6078], ["C", 0.4957, 0.3282, 0.6077], ["C", 0.6624, 0.6635, 0.6081], ["C", 0.8307, 0.9964, 0.6076], ["C", 0.663, 0.1628, 0.6078], ["C", 0.8287, 0.4967, 0.6064], ["C", 0.9976, 0.8325, 0.6076], ["C", 0.9959, 0.3286, 0.6063], ["Si", 0.1659, 0.6658, 0.5638], ["Si", 0.3334, 0.9993, 0.5645], ["Si", 0.1665, 0.166, 0.5644], ["Si", 0.3345, 0.4995, 0.5641], ["Si", 0.5006, 0.8334, 0.5645], ["Si", 0.4991, 0.3325, 0.5649], ["Si", 0.6654, 0.6657, 0.5649], ["Si", 0.8329, 0.9992, 0.5646], ["Si", 0.6657, 0.1659, 0.5646], ["Si", 0.8318, 0.4992, 0.564], ["Si", 0.9994, 0.8334, 0.5643], ["Si", 0.9988, 0.3322, 0.5638], ["C", 0.1667, 0.5, 0.55], ["C", 0.3333, 0.8333, 0.55], ["C", 0.1667, 1.0, 0.55], ["C", 0.3333, 0.3333, 0.55], ["C", 0.5, 0.6667, 0.55], ["C", 0.5, 0.1667, 0.55], ["C", 0.6667, 0.5, 0.55], ["C", 0.8333, 0.8333, 0.55], ["C", 0.6667, 1.0, 0.55], ["C", 0.8333, 0.3333, 0.55], ["C", 0.0, 0.6667, 0.55], ["C", 0.0, 0.1667, 0.55], ["Si", 0.1667, 0.5, 0.5071], ["Si", 0.3333, 0.8333, 0.5071], ["Si", 0.1667, 1.0, 0.5071], ["Si", 0.3333, 0.3333, 0.5071], ["Si", 0.5, 0.6667, 0.5071], ["Si", 0.5, 0.1667, 0.5071], ["Si", 0.6667, 0.5, 0.5071], ["Si", 0.8333, 0.8333, 0.5071], ["Si", 0.6667, 1.0, 0.5071], ["Si", 0.8333, 0.3333, 0.5071], ["Si", 0.0, 0.6667, 0.5071], ["Si", 0.0, 0.1667, 0.5071], ["C", 0.1667, 0.6667, 0.4928], ["C", 0.3333, 0.0, 0.4928], ["C", 0.1667, 0.1667, 0.4928], ["C", 0.3333, 0.5, 0.4928], ["C", 0.5, 0.8333, 0.4928], ["C", 0.5, 0.3333, 0.4928], ["C", 0.6667, 0.6667, 0.4928], ["C", 0.8333, 0.0, 0.4928], ["C", 0.6667, 0.1667, 0.4928], ["C", 0.8333, 0.5, 0.4928], ["C", 0.0, 0.8333, 0.4928], ["C", 0.0, 0.3333, 0.4928], ["Si", 0.1667, 0.6667, 0.45], ["Si", 0.3333, 0.0, 0.45], ["Si", 0.1667, 0.1667, 0.45], ["Si", 0.3333, 0.5, 0.45], ["Si", 0.5, 0.8333, 0.45], ["Si", 0.5, 0.3333, 0.45], ["Si", 0.6667, 0.6667, 0.45], ["Si", 0.8333, 0.0, 0.45], ["Si", 0.6667, 0.1667, 0.45], ["Si", 0.8333, 0.5, 0.45], ["Si", 0.0, 0.8333, 0.45], ["Si", 0.0, 0.3333, 0.45], ["C", 1.0, 0.5, 0.4359], ["C", 0.1667, 0.8333, 0.4359], ["C", 0.0, 0.0, 0.4359], ["C", 0.1667, 0.3333, 0.4359], ["C", 0.3333, 0.6667, 0.4359], ["C", 0.3333, 0.1667, 0.4359], ["C", 0.5, 0.5, 0.4359], ["C", 0.6667, 0.8333, 0.4359], ["C", 0.5, 1.0, 0.4359], ["C", 0.6667, 0.3333, 0.4359], ["C", 0.8333, 0.6667, 0.4359], ["C", 0.8333, 0.1667, 0.4359], ["Si", 1.0, 0.5, 0.3929], ["Si", 0.1667, 0.8333, 0.3929], ["Si", 0.0, 0.0, 0.3929], ["Si", 0.1667, 0.3333, 0.3929], ["Si", 0.3333, 0.6667, 0.3929], ["Si", 0.3333, 0.1667, 0.3929], ["Si", 0.5, 0.5, 0.3929], ["Si", 0.6667, 0.8333, 0.3929], ["Si", 0.5, 1.0, 0.3929], ["Si", 0.6667, 0.3333, 0.3929], ["Si", 0.8333, 0.6667, 0.3929], ["Si", 0.8333, 0.1667, 0.3929], ["C", 0.1667, 0.6667, 0.3786], ["C", 0.3333, 0.0, 0.3786], ["C", 0.1667, 0.1667, 0.3786], ["C", 0.3333, 0.5, 0.3786], ["C", 0.5, 0.8333, 0.3786], ["C", 0.5, 0.3333, 0.3786], ["C", 0.6667, 0.6667, 0.3786], ["C", 0.8333, 0.0, 0.3786], ["C", 0.6667, 0.1667, 0.3786], ["C", 0.8333, 0.5, 0.3786], ["C", 0.0, 0.8333, 0.3786], ["C", 0.0, 0.3333, 0.3786], ["H", 0.1667, 0.6667, 0.3544], ["H", 0.3333, 0.0, 0.3544], ["H", 0.1667, 0.1667, 0.3544], ["H", 0.3333, 0.5, 0.3544], ["H", 0.5, 0.8333, 0.3544], ["H", 0.5, 0.3333, 0.3544], ["H", 0.6667, 0.6667, 0.3544], ["H", 0.8333, 0.0, 0.3544], ["H", 0.6667, 0.1667, 0.3544], ["H", 0.8333, 0.5, 0.3544], ["H", 0.0, 0.8333, 0.3544], ["H", 0.0, 0.3333, 0.3544], ["Si", 0.0017, 0.5047, 0.999], ["Si", 0.1672, 0.8348, 0.9998], ["Si", 0.0049, 0.0018, 0.0003], ["Si", 0.1705, 0.3412, 0.0014], ["Si", 0.3385, 0.6701, 0.9993], ["Si", 0.3379, 0.1698, 0.9993], ["Si", 0.503, 0.503, 0.9993], ["Si", 0.6647, 0.8344, 0.9992], ["Si", 0.5031, 0.0056, 0.0003], ["Si", 0.6698, 0.3381, 0.0001], ["Si", 0.8348, 0.6705, 0.0004], ["Si", 0.8358, 0.1689, 0.0009], ["C", 0.1699, 0.6689, 0.0131], ["C", 0.3344, 0.0018, 0.0138], ["C", 0.1704, 0.1714, 0.0137], ["C", 0.3373, 0.5044, 0.0146], ["C", 0.5011, 0.8373, 0.0141], ["C", 0.502, 0.3361, 0.0139], ["C", 0.668, 0.6702, 0.014], ["C", 0.8352, 0.0003, 0.0134], ["C", 0.6702, 0.1707, 0.0144], ["C", 0.8364, 0.5037, 0.0141], ["C", 0.0025, 0.836, 0.0146], ["C", 0.0008, 0.3375, 0.0142], ["Si", 0.1673, 0.6669, 0.0566], ["Si", 0.3334, 0.0001, 0.0568], ["Si", 0.1677, 0.1675, 0.0569], ["Si", 0.3342, 0.5009, 0.0571], ["Si", 0.4998, 0.8337, 0.0569], ["Si", 0.5, 0.3338, 0.0568], ["Si", 0.6667, 0.6673, 0.0568], ["Si", 0.8332, 0.9992, 0.0568], ["Si", 0.6673, 0.1674, 0.0571], ["Si", 0.834, 0.5004, 0.0569], ["Si", 0.0003, 0.8338, 0.0571], ["Si", 0.9996, 0.3343, 0.0571], ["C", 0.1667, 0.5, 0.0712], ["C", 0.3333, 0.8333, 0.0712], ["C", 0.1667, 1.0, 0.0712], ["C", 0.3333, 0.3333, 0.0712], ["C", 0.5, 0.6667, 0.0712], ["C", 0.5, 0.1667, 0.0712], ["C", 0.6667, 0.5, 0.0712], ["C", 0.8333, 0.8333, 0.0712], ["C", 0.6667, 1.0, 0.0712], ["C", 0.8333, 0.3333, 0.0712], ["C", 0.0, 0.6667, 0.0712], ["C", 0.0, 0.1667, 0.0712], ["Si", 0.1667, 0.5, 0.1142], ["Si", 0.3333, 0.8333, 0.1142], ["Si", 0.1667, 1.0, 0.1142], ["Si", 0.3333, 0.3333, 0.1142], ["Si", 0.5, 0.6667, 0.1142], ["Si", 0.5, 0.1667, 0.1142], ["Si", 0.6667, 0.5, 0.1142], ["Si", 0.8333, 0.8333, 0.1142], ["Si", 0.6667, 1.0, 0.1142], ["Si", 0.8333, 0.3333, 0.1142], ["Si", 0.0, 0.6667, 0.1142], ["Si", 0.0, 0.1667, 0.1142], ["C", 0.1667, 0.6667, 0.1285], ["C", 0.3333, 0.0, 0.1285], ["C", 0.1667, 0.1667, 0.1285], ["C", 0.3333, 0.5, 0.1285], ["C", 0.5, 0.8333, 0.1285], ["C", 0.5, 0.3333, 0.1285], ["C", 0.6667, 0.6667, 0.1285], ["C", 0.8333, 0.0, 0.1285], ["C", 0.6667, 0.1667, 0.1285], ["C", 0.8333, 0.5, 0.1285], ["C", 0.0, 0.8333, 0.1285], ["C", 0.0, 0.3333, 0.1285], ["Si", 0.1667, 0.6667, 0.1713], ["Si", 0.3333, 0.0, 0.1713], ["Si", 0.1667, 0.1667, 0.1713], ["Si", 0.3333, 0.5, 0.1713], ["Si", 0.5, 0.8333, 0.1713], ["Si", 0.5, 0.3333, 0.1713], ["Si", 0.6667, 0.6667, 0.1713], ["Si", 0.8333, 0.0, 0.1713], ["Si", 0.6667, 0.1667, 0.1713], ["Si", 0.8333, 0.5, 0.1713], ["Si", 0.0, 0.8333, 0.1713], ["Si", 0.0, 0.3333, 0.1713], ["C", 1.0, 0.5, 0.1854], ["C", 0.1667, 0.8333, 0.1854], ["C", 0.0, 0.0, 0.1854], ["C", 0.1667, 0.3333, 0.1854], ["C", 0.3333, 0.6667, 0.1854], ["C", 0.3333, 0.1667, 0.1854], ["C", 0.5, 0.5, 0.1854], ["C", 0.6667, 0.8333, 0.1854], ["C", 0.5, 1.0, 0.1854], ["C", 0.6667, 0.3333, 0.1854], ["C", 0.8333, 0.6667, 0.1854], ["C", 0.8333, 0.1667, 0.1854], ["Si", 1.0, 0.5, 0.2283], ["Si", 0.1667, 0.8333, 0.2283], ["Si", 0.0, 0.0, 0.2283], ["Si", 0.1667, 0.3333, 0.2283], ["Si", 0.3333, 0.6667, 0.2283], ["Si", 0.3333, 0.1667, 0.2283], ["Si", 0.5, 0.5, 0.2283], ["Si", 0.6667, 0.8333, 0.2283], ["Si", 0.5, 1.0, 0.2283], ["Si", 0.6667, 0.3333, 0.2283], ["Si", 0.8333, 0.6667, 0.2283], ["Si", 0.8333, 0.1667, 0.2283], ["C", 0.1667, 0.6667, 0.2426], ["C", 0.3333, 0.0, 0.2426], ["C", 0.1667, 0.1667, 0.2426], ["C", 0.3333, 0.5, 0.2426], ["C", 0.5, 0.8333, 0.2426], ["C", 0.5, 0.3333, 0.2426], ["C", 0.6667, 0.6667, 0.2426], ["C", 0.8333, 0.0, 0.2426], ["C", 0.6667, 0.1667, 0.2426], ["C", 0.8333, 0.5, 0.2426], ["C", 0.0, 0.8333, 0.2426], ["C", 0.0, 0.3333, 0.2426], ["H", 0.1667, 0.6667, 0.2669], ["H", 0.3333, 0.0, 0.2669], ["H", 0.1667, 0.1667, 0.2669], ["H", 0.3333, 0.5, 0.2669], ["H", 0.5, 0.8333, 0.2669], ["H", 0.5, 0.3333, 0.2669], ["H", 0.6667, 0.6667, 0.2669], ["H", 0.8333, 0.0, 0.2669], ["H", 0.6667, 0.1667, 0.2669], ["H", 0.8333, 0.5, 0.2669], ["H", 0.0, 0.8333, 0.2669], ["H", 0.0, 0.3333, 0.2669], ["O", 0.8181, 0.9965, 0.8494], ["Zr", 0.9341, 0.1038, 0.7548], ["Zr", 0.3165, 0.787, 0.6863], ["O", 0.7145, 0.6971, 0.8489], ["Zr", 0.1, 0.7584, 0.8649], ["O", 0.5315, 0.8846, 0.9023], ["O", 0.3442, 0.1628, 0.9619], ["O", 0.9655, 0.3084, 0.7051], ["O", 0.9865, 0.8171, 0.7077], ["O", 0.5968, 0.7019, 0.7954], ["N", 0.6542, 0.1807, 0.9047], ["O", 0.8424, 0.4949, 0.7015], ["O", 0.6102, 0.4588, 0.8183], ["N", 0.1118, 0.65, 0.903], ["N", 0.3193, 0.1372, 0.6613], ["Zr", 0.6492, 0.5269, 0.7693], ["O", 0.1486, 0.8084, 0.6582], ["N", 0.1079, 0.2049, 0.8522], ["Zr", 0.9278, 0.6261, 0.9292], ["O", 0.9167, 0.443, 0.7583], ["N", 0.4757, 0.8334, 0.7197], ["N", 0.9185, 0.9917, 0.7928], ["N", 0.6772, 0.1849, 0.714], ["Zr", 0.6593, 0.019, 0.9337], ["Zr", 0.0847, 0.921, 0.7869], ["N", 0.7595, 0.1139, 0.7738], ["N", 0.1258, 0.6606, 0.7093], ["Zr", 0.7911, 0.7876, 0.6923], ["Al", 0.8264, 0.3266, 0.6824], ["Al", 0.6723, 0.4954, 0.6806], ["O", 0.1963, 0.7126, 0.8233], ["O", 0.8389, 0.3075, 0.8502], ["Al", 0.9919, 0.6436, 0.6764], ["O", 0.9035, 0.5818, 0.8431], ["O", 0.4386, 0.4705, 0.7685], ["Zr", 0.5268, 0.2493, 0.9296], ["O", 0.1572, 0.8344, 0.9625], ["Al", 0.7421, 0.2588, 0.7537], ["O", 0.4718, 0.3429, 0.8957], ["Zr", 0.158, 0.0253, 0.6938], ["O", 0.3505, 0.665, 0.9616], ["Al", 0.8527, 0.697, 0.8241], ["O", 0.1156, 0.4114, 0.8144], ["O", 0.0242, 0.0126, 0.9626], ["Zr", 0.1264, 0.4756, 0.7277], ["Zr", 0.2919, 0.3533, 0.8884], ["O", 0.5414, 0.945, 0.8358], ["Zr", 0.4911, 0.1792, 0.6905], ["O", 0.7702, 0.4831, 0.9031], ["Zr", 0.6875, 0.9463, 0.8046], ["O", 0.8409, 0.6732, 0.9639], ["O", 0.6734, 0.84, 0.6608], ["Zr", 0.0758, 0.5467, 0.7964], ["O", 0.32, 0.9786, 0.7122], ["O", 0.3281, 0.6588, 0.6565], ["O", 0.1618, 0.353, 0.9642], ["O", 0.101, 0.3051, 0.7592], ["Al", 0.5138, 0.6521, 0.9398], ["O", 0.2818, 0.2376, 0.7988], ["O", 0.3626, 0.0425, 0.9105], ["O", 0.5183, 0.0225, 0.9632], ["Zr", 0.2781, 0.2872, 0.7454], ["Zr", 0.7199, 0.3897, 0.8628], ["O", 0.1658, 0.3436, 0.6563], ["Al", 0.0118, 0.2038, 0.6788], ["O", 0.0105, 0.5175, 0.9609], ["N", 0.1629, 0.2139, 0.7031], ["O", 0.5356, 0.2032, 0.8452], ["O", 0.854, 0.0445, 0.908], ["Zr", 0.4936, 0.0184, 0.8775], ["N", 0.334, 0.0006, 0.7911], ["Zr", 0.444, 0.6617, 0.7536], ["O", 0.6203, 0.311, 0.7714], ["Zr", 0.6635, 0.0043, 0.6947], ["O", 0.6594, 0.7103, 0.9127], ["N", 0.6627, 0.3278, 0.6615], ["N", 0.83, 0.6605, 0.6602], ["N", 0.0745, 0.3425, 0.9046], ["Zr", 0.1794, 0.5409, 0.9294], ["Al", 0.3648, 0.8802, 0.819], ["Zr", 0.1753, 0.9814, 0.9314], ["O", 0.3757, 0.467, 0.8439], ["O", 0.9813, 0.4894, 0.6565], ["Al", 0.5507, 0.5825, 0.829], ["O", 0.3638, 0.5424, 0.9122], ["Al", 0.9868, 0.0294, 0.8331], ["O", 0.4708, 0.8505, 0.7831], ["Zr", 0.9337, 0.6434, 0.7378], ["O", 0.5053, 0.5118, 0.9627], ["N", 0.2436, 0.6212, 0.7649], ["Zr", 0.9293, 0.2125, 0.8719], ["Zr", 0.3305, 0.8694, 0.7531], ["O", 0.2996, 0.9222, 0.8551], ["O", 0.4451, 0.2914, 0.7195], ["N", 0.4995, 0.4836, 0.6634], ["Zr", 0.4605, 0.2144, 0.8052], ["O", 0.4967, 0.9883, 0.6612], ["N", 0.8317, 0.1644, 0.6609], ["Zr", 0.0255, 0.1846, 0.9381], ["O", 0.8255, 0.9785, 0.7149], ["O", 0.9968, 0.0101, 0.6604], ["Al", 0.3216, 0.3963, 0.6831], ["O", 0.6688, 0.3418, 0.9633], ["O", 0.116, 0.7749, 0.7634], ["Al", 0.2207, 0.334, 0.8226], ["O", 0.1301, 0.056, 0.7494], ["N", 0.8611, 0.6792, 0.7821], ["O", 0.1823, 0.1659, 0.9145], ["N", 0.3225, 0.4989, 0.718], ["O", 0.6425, 0.8312, 0.9617], ["N", 0.992, 0.8261, 0.9025], ["Zr", 0.8075, 0.837, 0.8875], ["N", 0.0189, 0.8749, 0.8339], ["O", 0.8426, 0.1598, 0.9632], ["N", 0.7048, 0.6157, 0.7234]]}, "definitions": "The barrier for holes is the channel's valence edge less the insulator's, and that for electrons is the insulator's conduction edge less the channel's. By our own rule, the glass's valence edge passes over one filled level for every 20 anions, which in oxides usually puts it 0.2 to 0.7 eV under the highest, and with nitrogen can put it further. Its conduction edge passes over up to as many empty levels that are spread over fewer than ten atoms.", "run_times": ["r²SCAN and HSE06 on the channel's crystal (8 atoms): 8 s on 16 vCPUs (Intel Xeon).", "melt, quench and vibrations of the glass with PET-MAD, 6 runs (107 atoms): 2,215 to 2,311 s each on 4 vCPUs (AMD EPYC).", "r²SCAN relaxation of the glass in the DFT code, 6 runs (107 atoms): 127 to 222 s each on 16 vCPUs (AMD EPYC, Intel Xeon).", "levels of the glass in the DFT code, once with HSE06 and twice with dielectric-dependent PBE0, 6 runs (107 atoms): 188 to 457 s each on 16 vCPUs (AMD EPYC, Intel Xeon).", "melt and quench of the insulator on the channel with PET-MAD, 10 runs (283 atoms): 1,359 to 3,996 s each on 16 vCPUs (AMD EPYC).", "r²SCAN relaxation of the stack in the DFT code, 10 runs (379 atoms): 207 to 467 s each on 16 vCPUs (AMD EPYC, Intel Xeon)."]}